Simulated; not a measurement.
{"formula": "Ba3MgNb2O9", "space_group": "P-3m1", "property": "relaxed structure and ground state", "method": {"name": "HSEsol", "program": "dft", "in_general": "The crystal is relaxed with density functional theory in a plane-wave PAW code, using HSEsol, a hybrid of PBEsol with a quarter of exact exchange at short range, with spin. DFT starts from a learned potential's guess (PET-MAD or PET-OMat) where that lies near the starting structure, and from the starting structure too where the guess goes far. A few collinear magnetic orders are tried wherever a moment survives, and the relaxation keeps the starting symmetry unless such an order lowers it. All this is at 0 K, for perfectly ordered crystals, without zero-point energy, spin–orbit coupling, a Hubbard U or long-range dispersion forces. Here r²SCAN relaxes each crystal first and searches its magnetic orders. HSEsol then relaxes it again on a coarser k-mesh, and its energy is corrected to the usual mesh by the change that r²SCAN shows between the two. In HSE06, where we tested it, that leaves an error of about 2 meV per atom in an insulator, and up to 20 in a metal. Where both functionals give a crystal no moments and a gap of over 0.15 eV, and r²SCAN shows that the coarser mesh displaces its structure, that is corrected in the same way.", "caveats": ["HSEsol keeps HSE06's screening length, which HSE06's authors chose partly by its agreement with 13 solids' measured band gaps, and this crystal may have been among them."]}, "structure": {"cell": {"a": 5.721, "c": 7.024}, "sites": [["Ba", "1a", 0, 0, 0], ["Ba", "2d", "1/3", "2/3", 0.334], ["Mg", "1b", 0, 0, 0.5], ["Nb", "2d", "1/3", "2/3", 0.8218], ["O", "3e", 0.5, 0, 0], ["O", "6i", 0.1719, 0.8281, 0.6749]], "relaxed_in": "HSEsol", "starting_structure": "a measured one from the Crystallography Open Database", "before_relaxation": {"space_group": "P-3m1", "cell": {"a": 5.775, "c": 7.088}, "sites": [["Ba", "1a", 0, 0, 0], ["Ba", "2d", "1/3", "2/3", 0.3319], ["Mg", "1b", 0, 0, 0.5], ["Nb", "2d", "1/3", "2/3", 0.8208], ["O", "3e", 0.5, 0, 0], ["O", "6i", 0.1706, 0.8294, 0.6743]]}}, "values": {"volume_Å3_per_atom": 13.27, "density_g_per_cm3": 6.39, "formation_energy_eV_per_atom": -3.126, "band_gap_eV": 4.35, "least_direct_gap_eV": 4.58, "magnetic_order": "none"}, "measured": ["Measured at an unlisted temperature: a = 5.775 Å and c = 7.088 Å (Lufaso, Chemistry of Materials, 2004; COD 4000398). The relaxed volume is 2.8% smaller. In the measured cell, the relaxed fractional coordinates put every atom within 0.02 Å of its measured place."], "notes_on_the_results": {"notes": ["Relaxed Ba₃MgNb₂O₉: space group P-3m1, 15 atoms in the primitive cell, 13.27 Å³ per atom, 6.39 g/cm³", "Neighbours: Ba1 has 12 O (6 at 2.85 and 6 at 2.86 Å) [BaO₁₂ cuboctahedron]. Ba2 has 12 O (6 at 2.86, 3 at 2.87 and 3 at 2.88 Å) [BaO₁₂ cuboctahedron]. Mg has 6 O at 2.10 Å [MgO₆ octahedron]. Nb has 6 O (3 at 1.90 and 3 at 2.07 Å) [NbO₆ octahedron, angles 87 to 93°]. O1 has 2 Nb at 2.07 Å (180° apart) and 4 Ba (2 at 2.86 and 2 at 2.87 Å). O2 has 1 Nb at 1.90 Å, 1 Mg at 2.10 Å and 4 Ba (1 at 2.85, 2 at 2.86 and 1 at 2.88 Å). The shortest Ba–Nb distance is 3.43 Å and Ba–Mg 3.50 Å.", "Formation energy: −3.126 eV per atom, from bcc Ba (space group Im-3m), hcp Mg (space group P6_3/mmc), bcc Nb (space group Im-3m) and O₂ molecules.", "Magnetism: no moments.", "r²SCAN had relaxed the crystal to 13.72 Å³ per atom.", "Band gap (HSEsol): 4.35 eV, indirect, from A to Γ. The least direct gap is 4.58 eV, at a point near k = (0, 0, 0.1). On this structure r²SCAN's gap is 3.43 eV, and its least direct gap is 3.64 eV. Here k is in the reciprocal axes of the conventional cell."]}, "run_times": {"this_calculation": ["r²SCAN single point, 4 runs (15 atoms): from 6 s (18 k-points) to 12 s (4×4×4 k-mesh, spin-polarised) on 4 vCPUs (Intel Xeon), summing to 40 s.", "r²SCAN relaxation (15 atoms, 4×4×4 k-mesh, 5 steps): 13 s on 4 vCPUs (Intel Xeon).", "HSEsol relaxation (15 atoms, 18 k-points, 7 steps): 79 s on 16 vCPUs (Intel Xeon).", "r²SCAN single point with band energies, 3 runs (15 atoms, 4×4×4 k-mesh): from 11 s (bands at 7 k-points) to 18 s (bands at 39 k-points) on 4 vCPUs (Intel Xeon), summing to 40 s.", "HSEsol single point with band energies (15 atoms, 36 k-points, bands at 2 k-points): 31 s on 16 vCPUs (AMD EPYC).", "Together these used 36 vCPU-minutes."]}}